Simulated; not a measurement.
{"formula": "Mn2GaCr3S8", "space_group": "R-3m", "property": "dielectric response", "method": {"name": "r²SCAN finite displacements for the vibrations and the Born charges, by forces and Berry phases, and PBEsol+U (U = 2.8 eV on Cr and 3.9 eV on Mn) perturbation theory for the electronic permittivity, at 0 K, in its magnetic order", "program": "dft", "known_error": "In our tests on magnetic insulators, nearly all with a U, PBEsol's electronic permittivity on its own structures was typically 17% above the measured one (17 crystals, whose mean errors ran from 5 to 40%), and in CrN, where it stood in as it does here, both permittivities were about 35% above those of one measured film."}, "notes": ["The indices and the reflectance, at normal incidence, hold well below the gap and above the vibrations, and the polarisability is by Clausius and Mossotti's relation. A single permittivity is a mean over directions, and the single index and the reflectance follow from the mean electronic permittivity. The principal indices are listed lowest first, and the birefringence is their spread.", "Tensors have x along a and y in the plane of a and b, and a Born tensor is that of the atom at its site's listed position, with a row for each direction of the field. An element's sites are numbered in the structure's order.", "The listed frequencies are harmonic, at Γ and transverse, with each degenerate set given once. Stability away from Γ wasn't calculated.", "The remaining notes are on the crystal's structure and ground state.", "r²SCAN can choose the wrong magnetic order, or give one to a crystal that really has none."], "caution": "Some of these results are doubtful; see the notes after them.", "structure": {"cell": {"a": 7.166, "c": 17.578}, "sites": [["Mn", "6c", 0, 0, 0.3752], ["Ga", "3a", 0, 0, 0], ["Cr", "9d", 0.5, 0, 0.5], ["S", "6c", 0, 0, 0.2384], ["S", "18h", 0.1532, 0.8468, 0.088]], "relaxed_in": "r²SCAN", "starting_structure": "a calculated one from the Materials Project"}, "values": {"static_permittivity": 12.5, "electronic_permittivity": 8.78, "ionic_permittivity": 3.7, "refractive_index": 2.96, "principal_refractive_indices": [2.904, 2.993, 2.993], "birefringence": 0.088, "reflectance_below_the_gap": 0.245, "electronic_polarisability_Å3_per_formula_unit": 44.9, "static_permittivity_tensor": [[12.6, 0, 0], [0, 12.6, 0], [0, 0, 12.2]], "electronic_permittivity_tensor": [[8.96, 0, 0], [0, 8.96, 0], [0, 0, 8.43]], "born_charges_e": [{"site": "Mn", "mean": 2.07, "tensor": [[1.97, 0, 0], [0, 1.97, 0], [0, 0, 2.26]]}, {"site": "Ga", "mean": 3.41, "tensor": [[2.7, 0, 0], [0, 2.7, 0], [0, 0, 4.82]]}, {"site": "Cr", "mean": 2.17, "tensor": [[1.74, 0, 0], [0, 3.24, -0.29], [0, -0.22, 1.52]]}, {"site": "S1", "mean": -1.78, "tensor": [[-1.69, 0, 0], [0, -1.69, 0], [0, 0, -1.97]]}, {"site": "S2", "mean": -1.75, "tensor": [[-1.83, 0.07, 0.21], [0.07, -1.75, -0.12], [0.2, -0.12, -1.66]]}], "infrared_active_frequencies_cm-1": [105, 115, 135, 177, 231, 252, 267, 281, 293, 312, 313, 355, 356, 365], "permittivity_that_each_adds": [0.56, 0.03, 0.13, 0.1, 0.83, 0.0, 0.02, 0.11, 0.37, 0.12, 0.77, 0.41, 0.14, 0.11], "other_optical_frequencies_cm-1": [132, 139, 139, 209, 236, 243, 280, 281, 302, 338, 343, 372], "highest_polar_longitudinal_frequency_cm-1": 381}, "ground_state": {"method": "r²SCAN", "program": "dft", "energy_above_hull_meV_per_atom": 22, "magnetic_order": "antiferromagnetic"}, "notes_on_the_results": {"notes": ["Perturbation theory here doesn't take r²SCAN with spin, so the electronic permittivity is PBEsol+U's, on the same structure. HSE06 gave no electronic permittivity. The response to a field didn't converge with the k-points of our usual mesh, and no finer one was run. So PBEsol stood in for HSE06, with a U of 2.8 eV on Cr and 3.9 eV on Mn. In our tests PBEsol+U's value was 8 to 34% above HSE06's in seven magnets, and 81% in one with a narrow gap, so it doesn't compare well with another crystal's in HSE06.", "Of the 3.70 that the ions add to the mean permittivity, 0.83 comes from the vibration at 231 cm⁻¹ (kinetic energy 44% Ga, 24% Mn and 23% S), 0.77 from that at 313 cm⁻¹ (55% S and 45% Cr) and 0.56 from that at 105 cm⁻¹ (55% Ga, 23% S and 22% Cr). The polar vibrations' mean frequency, weighted by what each adds and taken over inverse squares, is 193 cm⁻¹.", "The lowest optical vibration's kinetic energy is 55% Ga, 23% S and 22% Cr, and the highest one's 100% S.", "With so narrow a gap the electronic permittivity can be far off.", "The structure's symmetry forbids piezoelectricity.", "For comparison, the crystal was relaxed again and calculated wholly in PBEsol, with a U of 2.8 eV on Cr and 3.9 eV on Mn. Its volume there is 0.1% larger. Its gap on the k-mesh is then 1.19 eV. That gives a mean electronic permittivity of 8.67 and a static one of 11.9, with the lowest vibration at 99 cm⁻¹. That relaxation, and any run in PBEsol with phonons or Berry phases, count in this record's times, but not in its values.", "A separate calculation in HSE06, on the structure that is given, and free to go on to a finer k-mesh, gave a mean electronic permittivity of 7.18.", "The remaining notes are on the crystal's structure and ground state.", "Without a U, the gap in r²SCAN of a compound with moments on an open d shell can be several times too narrow."]}, "run_times": {"this_property": ["r²SCAN finite-difference Γ-point phonons with their ground state (28 atoms, 49 k-points, spin-polarised): 5.5 min on 16 vCPUs (AMD EPYC).", "r²SCAN single point with Berry-phase polarisation, 12 runs (28 atoms, 6×6×6 k-mesh, spin-polarised): 26 s to 3.5 min each on 16 vCPUs (AMD EPYC), summing to 26 min.", "HSE06 single point (28 atoms, 25 k-points, spin-polarised): 64 s on 16 vCPUs (AMD EPYC).", "HSE06 DFPT permittivity and Born charges with their ground state (28 atoms, 25 k-points, spin-polarised): 49 min on 32 vCPUs (AMD EPYC).", "PBEsol+U single point (28 atoms, 25 k-points, spin-polarised): 11 s on 4 vCPUs (AMD EPYC).", "PBEsol+U single point, 2 runs (28 atoms, 108 k-points, spin-polarised): 12 to 17 s each on 16 vCPUs (AMD EPYC).", "PBEsol+U single point with band energies, 4 runs (28 atoms, 108 k-points, spin-polarised): from 15 s (bands at 3 k-points) to 28 s (bands at 26 k-points) on 16 vCPUs (AMD EPYC), summing to 86 s.", "PBEsol+U DFPT permittivity and Born charges with their ground state (28 atoms, 49 k-points, further k-points of its own for the field's response, spin-polarised): 2.5 min on 16 vCPUs (AMD EPYC).", "PBEsol+U relaxation (28 atoms, 25 k-points, spin-polarised, 5 steps): 14 s on 16 vCPUs (AMD EPYC).", "PBEsol+U DFPT Γ-point phonons, permittivity and Born charges with their ground state (28 atoms, 49 k-points, further k-points of its own for the field's response, spin-polarised): 4.6 min on 16 vCPUs (AMD EPYC).", "Together these used 37 vCPU-hours."]}}